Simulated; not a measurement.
{"formula": "MgCdSe2", "space_group": "P3m1", "property": "point defect", "of": {"defect": "Mg on Cd's site"}, "method": {"name": "HSE06 supercell at one k-point, with the atoms held where r²SCAN+rVV10 left them after a search in PBEsol, and corrected for its size", "program": "VASP 6.6.1, with our DFT code for the band gap and the permittivities, and pydefect 0.10.1 for the correction"}, "notes": ["Charges from +2 to −2 were calculated, in a supercell of 48 atoms whose images lie 11.0 Å apart. There, at one mean-value k-point, away from Γ, VASP relaxed 17 defect structures with PBEsol, and then, with r²SCAN+rVV10, the best at each charge that the defect held. A relaxation stops, often at its first step in the second functional, once it is predicted to gain under 4 meV more in the first or 8 meV in the second, and that gain is counted. One that runs out of steps may have up to 50 meV left. The size correction (after Kumagai and Oba) uses a static permittivity of 7.8 to 8.2 by axis.", "VASP then ran HSE06 on one of the defect's structures and on the perfect cell, with the atoms held. Those are the states that were stable in r²SCAN or might become so, and the hybrid hasn't tested any other charge. The valence-band top is the perfect cell's highest level, moved by r²SCAN's step from its k-point to the true top, and the gap of 2.4 eV is HSE06's by our DFT code.", "An electron that might trap itself beside it wasn't sought. Only the nearest neighbours are listed, so longer bonds may be left out.", "The remaining notes are on the crystal's structure and ground state.", "The gap in r²SCAN+rVV10 is typically 20 to 30% too narrow, by our tests."], "structure": {"cell": {"a": 4.262, "c": 6.922}, "sites": [["Mg", "1a", 0, 0, 0], ["Cd", "1b", "1/3", "2/3", 0.4932], ["Se", "1a", 0, 0, 0.6285], ["Se", "1b", "1/3", "2/3", 0.1111]], "relaxed_in": "r²SCAN+rVV10", "starting_structure": "a calculated one from the Open Quantum Materials Database"}, "values": {"host_band_gap_eV": 2.36, "stable_charges": [0], "transition_levels": []}, "ground_state": {"method": "r²SCAN+rVV10", "program": "our DFT code", "energy_above_hull_meV_per_atom": 13, "magnetic_order": "none"}, "notes_on_the_results": {"notes": ["The defect is neutral at every Fermi level, with no level found in the gap. No positive state was found to be stable in the gap. No negative state was found to be stable in the gap.", "Counting from the valence-band top, the study from r²SCAN+rVV10's energies, in the same gap, has no level in the gap.", "At a charge of 0, it has 4 Se at 2.56 Å, where Cd had 4 Se at 2.64 Å."], "on_the_method": {"known_error": "This sort of defect wasn't checked systematically, but donors' levels deeper than 0.1 eV were 0.3 eV from measured ones on average, and anion vacancies' 0.5 eV."}}, "run_times": {"this_property": ["Our DFT code, r²SCAN single point, 2 runs (4 atoms): 7 s (108 k-points) and 9 s (450 k-points) on 4 vCPUs (AMD EPYC).", "Our DFT code, r²SCAN single point with band energies, 2 runs (4 atoms, 108 k-points): 6 s (bands at 3 k-points) and 8 s (bands at 69 k-points) on 4 vCPUs (AMD EPYC).", "Our DFT code, HSE06 single point (4 atoms, 108 k-points): 12 s on 16 vCPUs (Intel Xeon).", "Our DFT code, r²SCAN single point with band energies (4 atoms, 240 k-points, bands at 4 k-points): 10 s on 4 vCPUs (Intel Xeon).", "Our DFT code, r²SCAN DFPT Γ-point phonons, permittivity and Born charges with their ground state (4 atoms, 196 k-points, further k-points of its own for the field's response): 58 s on 4 vCPUs (Intel Xeon).", "pydefect, finite-size charge corrections, 14 runs: 2 to 3 s each on 4 vCPUs (AMD EPYC), summing to 29 s.", "Its runs, timed or not, include those on the perfect crystal, and the semilocal search for the defect's structures."]}}